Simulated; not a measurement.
{"formula": "Bi2Pd2O7", "space_group": "Fd-3m", "property": "band gap under pressure", "method": {"name": "r²SCAN, from cells of slightly less and more volume with the shape and atoms relaxed, at 0 K", "program": "dft", "known_error": "In our tests of r²SCAN on nine mostly stiff crystals without moments, the gap's dE/d ln V was on average 1.0 eV from the measured one and its dE/dP 7 meV per GPa, though a soft crystal's error per GPa can be many times that."}, "notes": ["The slopes leave out spin–orbit coupling, which can change them."], "caution": "Some of these results are doubtful; see the notes after them.", "structure": {"origin_choice": 2, "cell": {"a": 10.387}, "sites": [["Bi", "16c", 0, 0, 0], ["Pd", "16d", 0.5, 0.5, 0.5], ["O", "8a", 0.125, 0.125, 0.125], ["O", "48f", 0.4192, 0.125, 0.125]], "relaxed_in": "r²SCAN", "starting_structure": "a calculated one from the Alexandria database"}, "values": {"gap_slope_with_pressure_meV_per_GPa": -0.4, "gap_slope_with_log_volume_eV": 0.08, "least_direct_gap_slope_with_log_volume_eV": 0.08, "hydrostatic_bulk_modulus_GPa": 186}, "ground_state": {"method": "r²SCAN", "program": "dft", "energy_above_hull_meV_per_atom": 27, "band_gap_eV": 0.66, "band_gap_with_spin_orbit_eV": 0.56, "magnetic_order": "none"}, "notes_on_the_results": {"notes": ["With 2% less and more volume (steps of 0.02 in ln V), and the shape and atoms relaxed, the pressure changes by +3.89 and −3.54 GPa, which is a bulk modulus of 186 GPa.", "The r²SCAN gap changes by −2 meV when squeezed and by +1 meV when stretched, so dE/d ln V is 0.08 eV and dE/dP is −0.4 meV per GPa.", "The gap stays direct, so the least direct gap has nearly the same slope.", "A slope of under 1 eV in the volume is within the method's error, so even its sign is unsure.", "The remaining notes are on the crystal's structure and ground state.", "In our tests on compounds of Rh, Ir, Pd, Pt or Au with oxygen or a halogen, so narrow a gap in r²SCAN was typically 45 to 65% narrower than HSE06's, which may itself be too wide."]}, "run_times": {"this_property": ["r²SCAN relaxation in a fixed cell, 3 runs (22 atoms, 5×5×5 k-mesh): from 8 s (1 step) to 11 s (3 steps) on 16 vCPUs (AMD EPYC), summing to 29 s.", "r²SCAN single point with band energies, 3 runs (22 atoms, 5×5×5 k-mesh, bands at 8 k-points): 12 to 14 s each on 4 vCPUs (AMD EPYC), summing to 39 s.", "Together these used 10 vCPU-minutes."]}}